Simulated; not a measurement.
{"formula": "CaCuPu2O8", "space_group": "Cmmm", "property": "Bader charges", "method": {"name": "r²SCAN+U (U = 1 eV on Pu), with Bader's analysis of the density", "program": "our DFT code", "known_error": "In our tests on over 100 crystals, our DFT code's and VASP's mean charges of an element differed by 0.01 e in the median, and by about 0.3 e at most, in perchlorates, where our DFT code's match a calculation with all the electrons."}, "notes": ["Sites are numbered by element in the order of the structure's list, and are given only where an element's atoms differ by 0.05 e or more.", "A Bader charge is not an oxidation state: in a salt it's usually smaller, and in an alloy it also counts how the atoms share the space.", "Our own script averages the atoms' charges, and gives any maximum of the density on a bond between two like atoms of a non-metal or metalloid to those atoms.", "The values leave out spin–orbit coupling.", "The remaining notes are on the crystal's structure and ground state.", "r²SCAN+U can choose the wrong magnetic order, or give one to a crystal that really has none."], "caution": "The crystal's structure or ground state is in some doubt; see the notes after the results.", "structure": {"cell": {"a": 6.659, "b": 6.785, "c": 6.989}, "sites": [["Ca", "2a", 0, 0, 0], ["Cu", "2d", 0, 0, 0.5], ["Pu", "4l", 0, 0.5, 0.2553], ["O", "4i", 0, 0.3203, 0], ["O", "4j", 0, 0.2914, 0.5], ["O", "8o", 0.2176, 0, 0.264]], "relaxed_in": "r²SCAN+U (U = 1 eV on Pu)", "starting_structure": "a calculated one from the Alexandria database"}, "values": {"mean_charges_e": {"Ca": 1.62, "Cu": 1.31, "Pu": 2.7, "O": -1.04}, "charges_of_unlike_sites_e": {"O1": -1.14, "O2": -1.07, "O3": -0.98}, "mean_basin_volumes_Å3": {"Ca": 11.2, "Cu": 9.4, "Pu": 14.3, "O": 13.6}}, "ground_state": {"method": "r²SCAN+U", "program": "our DFT code", "energy_above_hull_meV_per_atom": 176, "magnetic_order": "antiferromagnetic"}, "notes_on_the_results": {"notes": ["The remaining notes are on the crystal's structure and ground state.", "The ground state's moments on plutonium are the spins alone, without the orbital moments that spin–orbit coupling brings. The real moments on plutonium, and their order, may be quite different, or they may vanish.", "An order of the f orbitals strains the crystal by up to 1.0% and shifts atoms by up to 0.09 Å, which is averaged out in the structure that is given.", "The crystal has moments on Cu, which has no U, and in our tests on such compounds the gap in r²SCAN+U was typically a third of HSE06's."]}, "run_times": {"this_property": ["Our DFT code, r²SCAN+U single point with Bader charges (24 atoms, 128 k-points, spin-polarised): 76 s on 16 vCPUs (Intel Xeon)."]}}